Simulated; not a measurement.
{"formula": "SrPt6Ga4", "space_group": "P-6m2", "property": "electric field gradients and quadrupole couplings", "method": {"name": "r²SCAN", "program": "dft", "known_error": "These runs use's own PAW data, which differ from the ground state's."}, "notes": ["The gradients are for atoms at rest. Vzz is the tensor's principal value of largest size. A coupling is the size of eQVzz/h, for the isotope's tabulated quadrupole moment Q (Stone, IAEA, INDC(NDS)-0833, 2021). A site's number counts its element's sites in the structure's order.", "Spin–orbit coupling is left out, which can move the gradients at and beside Pt. In our tests it moved some heavy elements' by next to nothing, and Bi's in Bi₂Se₃ by over half."], "caution": "Some of these results are doubtful; see the notes after them.", "values": {"sites": {"Sr": {"Vzz_1e21_V_per_m2": -4.03, "asymmetry": 0.0, "isotope": "87Sr", "quadrupole_coupling_size_MHz": 29.7, "highest_NQR_line_MHz": 4.96}, "Pt1": {"Vzz_1e21_V_per_m2": -5.96, "asymmetry": 0.03, "Vzz_axis": "at right angles to c (towards a neighbouring Ga)"}, "Pt2": {"Vzz_1e21_V_per_m2": -7.62, "asymmetry": 0.91, "Vzz_axis": "at right angles to c"}, "Ga1": {"Vzz_1e21_V_per_m2": 1.59, "asymmetry": 0.0, "isotope": "69Ga", "quadrupole_coupling_size_MHz": 6.58, "highest_NQR_line_MHz": 3.29}, "Ga2": {"Vzz_1e21_V_per_m2": 6.15, "asymmetry": 0.85, "isotope": "69Ga", "quadrupole_coupling_size_MHz": 25.4, "highest_NQR_line_MHz": 14.2}}}, "structure": {"cell": {"a": 7.321, "c": 3.965}, "sites": [["Sr", "1a", 0, 0, 0], ["Pt", "3j", 0.5331, 0.4669, 0], ["Pt", "3k", 0.2001, 0.7999, 0.5], ["Ga", "1c", "1/3", "2/3", 0], ["Ga", "3k", 0.8015, 0.1985, 0.5]], "relaxed_in": "r²SCAN", "starting_structure": "a calculated one from the Alexandria database"}, "ground_state": {"method": "r²SCAN", "program": "dft", "energy_above_hull_meV_per_atom": 7, "magnetic_order": "none"}, "notes_on_the_results": {"notes": ["By Löwdin's projections in the DFT code, Pt1's d orbitals hold 9.02 electrons, and dxy + dx²−y² − (dxz + dyz)/2 − dz² is +0.02, with z along the axis of Vzz; Pt2's d orbitals hold 9.06 electrons, and dxy + dx²−y² − (dxz + dyz)/2 − dz² is +0.05, with z along the axis of Vzz. These counts move charge from anions to cations, so they compare only between sites with like neighbours, and to about 0.03 electron. A positive imbalance makes Vzz more positive, but uneven p orbitals, which aren't counted, often outweigh it.", "The gradient at Pt1 and Pt2 is what is left of large parts that cancel.", "At Sr, Ga1 and Ga2, a coarser mesh of k-points may change the gradient by up to a quarter, or by 0.04 × 10²¹ V/m² where it is small.", "We haven't compared a gradient at Pt1 and Pt2 with measurement, so the known error doesn't cover it.", "Where the asymmetry is near 1, Vzz's sign and axis say little."]}, "run_times": {"this_property": ["r²SCAN single point with electric field gradients (11 atoms, 1,296 k-points): 74 s on 4 vCPUs (Intel Xeon).", "r²SCAN single point with electric field gradients on a coarser k-mesh as a check (11 atoms, 637 k-points): 29 s on 4 vCPUs (Intel Xeon).", "r²SCAN single point (11 atoms, 637 k-points): 44 s on 4 vCPUs (AMD EPYC).", "Together these used 9.8 vCPU-minutes."]}}